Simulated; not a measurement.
{"formula": "Ba2ZnSi2O7", "space_group": "C2/c", "property": "the electronic and static permittivities, Born charges and optical vibrations at Γ", "method": {"name": "the dielectric response, starting from the crystal as relaxed in HSE06", "program": "our DFT code", "run_in": "HSE06", "as_run": ["Our DFT code calculated the response to a field and the vibrations at Γ by perturbation theory in HSE06, for the relaxed crystal. The force constants come from a coarser k-mesh than usual, and are corrected by the change that r²SCAN shows between the two."], "by_quantity": ["birefringence: HSE06, of the electrons alone, at long wavelengths; in size", "refractive index: HSE06, of the electrons alone, at long wavelengths"], "in_general": "Perturbation theory gives the electronic permittivity and, except in most magnets, the Born charges. Where it can't take the ground state's functional, another stands in. Harmonic vibrations give the ions' part. Against measurements, r²SCAN's electronic permittivity was typically 5% off (HSE06's 2%), at worst 31% high or 66% low, and the top frequency 3%. Across 120 crystals, r²SCAN's static permittivity was typically 4% off below 20, and 21% above. Our DFT code gives the electrons' response and force constants. A repeat uses VASP. Our own scripts take slopes where runs give only forces or Berry phases, impose symmetry and sum rules, find the modes, and apply Gonze and Lee's formulas."}, "notes": ["Our DFT code calculated the response to a field and the vibrations at Γ by perturbation theory in HSE06, for the relaxed crystal. The force constants come from a coarser k-mesh than usual, and are corrected by the change that r²SCAN shows between the two."], "values": {"electronic_permittivity": 2.87, "static_permittivity": 9.5, "refractive_index": 1.694, "birefringence": 0.023, "lowest_optical_vibration_at_Γ_in_cm⁻¹": 61, "highest_vibration_at_Γ_without_the_longitudinal_shift_in_cm⁻¹": 990, "highest_vibration_at_Γ_with_the_longitudinal_shift_in_cm⁻¹": 1059}, "structure": {"cell": {"a": 8.45, "b": 10.753, "c": 8.466, "beta": 110.86}, "sites": [["Ba", "8f", 0.2267, 0.041, 0.4745], ["Zn", "4e", 0, 0.7419, 0.25], ["Si", "8f", 0.1134, 0.2814, 0.137], ["O", "4e", 0, 0.3333, 0.25], ["O", "8f", 0.028, 0.3517, 0.956], ["O", "8f", 0.1085, 0.1324, 0.1323], ["O", "8f", 0.2005, 0.1574, 0.767]], "relaxed_in": "HSE06", "starting_structure": "a measured one from the Crystallography Open Database"}, "notes_on_the_results": {"notes": ["Electronic permittivity ε∞, with the ions held: 2.86 along b, and from 2.83 to 2.91 in the plane of a and c, with a mean of 2.87. Well below the gap and above the vibrations, the mean gives a refractive index of 1.694, and the birefringence is 0.023.", "Born charges in e, as means over directions, with their range over an element's sites: Ba +2.66, Zn +2.06, Si +2.96, O −1.96 to −1.88.", "Static permittivity, with the ions free and the cell held: 7.68 along b, and from 10.4 to 10.5 in the plane of a and c, with a mean of 9.52. Of the 6.65 that the ions add to the mean, 1.14 comes from the vibration at 165 cm⁻¹ (kinetic energy 67% O and 24% Zn), 1.11 from that at 109 cm⁻¹ (44% Ba, 23% Zn, 22% O and 12% Si) and 0.86 from that at 99 cm⁻¹ (42% Ba, 25% Zn, 24% O and 10% Si). The lowest vibration that adds 0.1 or more is at 85 cm⁻¹ (91% Ba), and adds 0.13. The polar vibrations' mean frequency, weighted by what each adds and taken over inverse squares, is 144 cm⁻¹.", "Optical vibrations at Γ, without the longitudinal shift, run from 61 to 990 cm⁻¹, and number 69. The lowest one's kinetic energy is 53% O, 28% Zn and 10% Ba, and the highest one's 53% O and 46% Si. With the field that a long polar wave brings, the highest frequency in any direction is 1059 cm⁻¹."]}, "run_times": {"this_calculation": ["Our DFT code, HSE06 DFPT Γ-point phonons with their ground state (24 atoms, 12 k-points): 6.8 min on 16 vCPUs (AMD EPYC).", "Our DFT code, r²SCAN DFPT Γ-point phonons with their ground state, 2 runs (24 atoms): 19 s (12 k-points) and 59 s (30 k-points) on 16 vCPUs.", "Our DFT code, HSE06 single point (24 atoms, 8 k-points): 23 s on 16 vCPUs (AMD EPYC).", "Our DFT code, HSE06 DFPT permittivity and Born charges with their ground state (24 atoms, 8 k-points): 9.7 min on 16 vCPUs (AMD EPYC).", "Together these used 4.8 vCPU-hours."]}}